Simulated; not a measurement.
{"formula": "Ba2Sc2O5", "space_group": "Ima2", "property": "Raman spectrum", "method": {"name": "harmonic modes at Γ, from force constants, Born charges and Raman tensors by perturbation theory in r²SCAN, with Placzek's formula for a powder's areas at 532 nm and 300 K, off resonance", "program": "The DFT code, with our own scripts for the modes, their symmetries and their areas", "known_error": "In our tests on 40 insulators, half of 110 measured Raman lines were met within 1.4%, and nine in ten within 7%; the line of largest area was the one that is measured strongest in 8 of 10 crystals (whose spectra we took from memory), and no efficiency was set against a measured one."}, "notes": ["Strongest means of largest area. Widths aren't calculated, and a narrow line may stand taller.", "Only a few kinds of bond are examined in naming a mode's motion, so it may also stretch others.", "Stability away from Γ wasn't calculated.", "The remaining notes are on the crystal's structure and ground state.", "The gap in r²SCAN is typically 20 to 30% too narrow, by our tests."], "caution": "The crystal's structure or ground state is in some doubt; see the notes after the results.", "structure": {"cell": {"a": 16.311, "b": 6.064, "c": 5.935}, "sites": [["Ba", "8c", 0.109, 0.0136, 0], ["Sc", "4a", 0, 0, 0.497], ["Sc", "4b", 0.25, 0.5676, 0.0267], ["O", "4b", 0.25, 0.6573, 0.3466], ["O", "8c", 0.0076, 0.7469, 0.2489], ["O", "8c", 0.1372, 0.0493, 0.4856]], "relaxed_in": "r²SCAN", "starting_structure": "a calculated one from the Alexandria database"}, "values": {"lines_allowed_by_symmetry": 51, "strongest_line_cm-1": 621, "strongest_line_percent_of_area": 18, "strongest_line_efficiency_1e-9_per_cm_per_sr": 44, "total_efficiency_1e-9_per_cm_per_sr": 250, "lines": [{"frequency_cm-1": 85, "symmetry": "B1", "area_percent_of_strongest": "<1", "kinetic_energy_and_motion": "Ba 98%"}, {"frequency_cm-1": 90, "symmetry": "A2", "area_percent_of_strongest": 2, "kinetic_energy_and_motion": "Ba 95%"}, {"frequency_cm-1": 93, "symmetry": "A1", "area_percent_of_strongest": 41, "kinetic_energy_and_motion": "Ba 60%, O 24%, Sc 16%"}, {"frequency_cm-1": 95, "symmetry": "B2", "area_percent_of_strongest": "<1", "kinetic_energy_and_motion": "Ba 95%"}, {"frequency_cm-1": 95, "symmetry": "A2", "area_percent_of_strongest": "<1", "kinetic_energy_and_motion": "Ba 98%"}, {"frequency_cm-1": 103, "symmetry": "B1", "area_percent_of_strongest": 2, "kinetic_energy_and_motion": "Ba 93%"}, {"frequency_cm-1": 108, "symmetry": "B2", "area_percent_of_strongest": 3, "kinetic_energy_and_motion": "Ba 88%"}, {"frequency_cm-1": 119, "symmetry": "A1", "area_percent_of_strongest": 56, "kinetic_energy_and_motion": "Ba 61%, O 22%, Sc 17%"}, {"frequency_cm-1": 127, "symmetry": "A2", "area_percent_of_strongest": "<1", "kinetic_energy_and_motion": "Ba 93%"}, {"frequency_cm-1": 143, "symmetry": "A1", "area_percent_of_strongest": 32, "kinetic_energy_and_motion": "Ba 50%, O 41%"}, {"frequency_cm-1": 155, "symmetry": "B2", "area_percent_of_strongest": 6, "kinetic_energy_and_motion": "Sc 38%, Ba 36%, O 26%"}, {"frequency_cm-1": 171, "symmetry": "B1", "area_percent_of_strongest": "<1", "kinetic_energy_and_motion": "Sc 60%, Ba 29%"}, {"frequency_cm-1": 173, "symmetry": "B2", "area_percent_of_strongest": 2, "kinetic_energy_and_motion": "O 83%"}, {"frequency_cm-1": 174, "symmetry": "A1", "area_percent_of_strongest": 12, "kinetic_energy_and_motion": "Ba 46%, O 31%, Sc 24%"}, {"frequency_cm-1": 180, "symmetry": "B2", "area_percent_of_strongest": 4, "kinetic_energy_and_motion": "Sc 58%, O 37%"}, {"frequency_cm-1": 189, "symmetry": "A2", "area_percent_of_strongest": 1, "kinetic_energy_and_motion": "O 79%, Sc 19%"}, {"frequency_cm-1": 191, "symmetry": "B1", "area_percent_of_strongest": 15, "kinetic_energy_and_motion": "O 60%, Sc 31%; stretches Sc–O"}, {"frequency_cm-1": 200, "symmetry": "A1", "area_percent_of_strongest": 28, "kinetic_energy_and_motion": "O 45%, Sc 40%"}, {"frequency_cm-1": 209, "symmetry": "A2", "area_percent_of_strongest": "<1", "kinetic_energy_and_motion": "O 73%, Sc 23%"}, {"frequency_cm-1": 214, "symmetry": "B2", "area_percent_of_strongest": 2, "kinetic_energy_and_motion": "Sc 79%"}, {"frequency_cm-1": 215, "symmetry": "B1", "area_percent_of_strongest": 2, "kinetic_energy_and_motion": "O 92%"}, {"frequency_cm-1": 218, "symmetry": "B1", "area_percent_of_strongest": 7, "kinetic_energy_and_motion": "O 89%"}, {"frequency_cm-1": 240, "symmetry": "B1", "area_percent_of_strongest": 11, "kinetic_energy_and_motion": "O 93%"}, {"frequency_cm-1": 253, "symmetry": "A1", "area_percent_of_strongest": 10, "kinetic_energy_and_motion": "O 72%, Sc 24%"}, {"frequency_cm-1": 257, "symmetry": "B2", "area_percent_of_strongest": 1, "kinetic_energy_and_motion": "O 55%, Sc 45%; stretches Sc–O"}, {"frequency_cm-1": 268, "symmetry": "A2", "area_percent_of_strongest": 4, "kinetic_energy_and_motion": "O 78%, Sc 22%"}, {"frequency_cm-1": 277, "symmetry": "B2", "area_percent_of_strongest": "<1", "kinetic_energy_and_motion": "O 78%, Sc 22%; stretches Sc–O"}, {"frequency_cm-1": 279, "symmetry": "A1", "area_percent_of_strongest": 2, "kinetic_energy_and_motion": "O 58%, Sc 42%; stretches Sc–O"}, {"frequency_cm-1": 281, "symmetry": "A2", "area_percent_of_strongest": "<1", "kinetic_energy_and_motion": "O 91%"}, {"frequency_cm-1": 285, "symmetry": "A1", "area_percent_of_strongest": 8, "kinetic_energy_and_motion": "O 80%, Sc 19%"}, {"frequency_cm-1": 293, "symmetry": "B2", "area_percent_of_strongest": 16, "kinetic_energy_and_motion": "O 73%, Sc 26%"}, {"frequency_cm-1": 325, "symmetry": "A2", "area_percent_of_strongest": 25, "kinetic_energy_and_motion": "O 89%"}, {"frequency_cm-1": 328, "symmetry": "B1", "area_percent_of_strongest": 6, "kinetic_energy_and_motion": "O 67%, Sc 33%"}, {"frequency_cm-1": 333, "symmetry": "A1", "area_percent_of_strongest": 27, "kinetic_energy_and_motion": "O 97%"}, {"frequency_cm-1": 335, "symmetry": "B2", "area_percent_of_strongest": 2, "kinetic_energy_and_motion": "O 93%"}, {"frequency_cm-1": 350, "symmetry": "B1", "area_percent_of_strongest": 1, "kinetic_energy_and_motion": "Sc 54%, O 42%"}, {"frequency_cm-1": 373, "symmetry": "A2", "area_percent_of_strongest": 2, "kinetic_energy_and_motion": "Sc 77%, O 18%"}, {"frequency_cm-1": 389, "symmetry": "A1", "area_percent_of_strongest": 37, "kinetic_energy_and_motion": "Sc 62%, O 38%"}, {"frequency_cm-1": 390, "symmetry": "B1", "area_percent_of_strongest": 16, "kinetic_energy_and_motion": "O 68%, Sc 31%"}, {"frequency_cm-1": 404, "symmetry": "A1", "area_percent_of_strongest": 9, "kinetic_energy_and_motion": "O 100%; stretches Sc–O"}, {"frequency_cm-1": 406, "symmetry": "B1", "area_percent_of_strongest": 2, "kinetic_energy_and_motion": "O 96%; stretches Sc–O"}, {"frequency_cm-1": 423, "symmetry": "B2", "area_percent_of_strongest": 1, "kinetic_energy_and_motion": "O 99%; stretches Sc–O"}, {"frequency_cm-1": 440, "symmetry": "A2", "area_percent_of_strongest": 2, "kinetic_energy_and_motion": "O 100%"}, {"frequency_cm-1": 446, "symmetry": "B2", "area_percent_of_strongest": 5, "kinetic_energy_and_motion": "Sc 61%, O 39%; stretches Sc–O"}, {"frequency_cm-1": 499, "symmetry": "A2", "area_percent_of_strongest": 45, "kinetic_energy_and_motion": "O 69%, Sc 31%; stretches Sc–O"}, {"frequency_cm-1": 528, "symmetry": "B2", "area_percent_of_strongest": 2, "kinetic_energy_and_motion": "O 82%, Sc 18%; stretches Sc–O"}, {"frequency_cm-1": 579, "symmetry": "B1", "area_percent_of_strongest": 3, "kinetic_energy_and_motion": "O 63%, Sc 37%; stretches Sc–O"}, {"frequency_cm-1": 591, "symmetry": "A1", "area_percent_of_strongest": 7, "kinetic_energy_and_motion": "O 81%, Sc 19%; stretches Sc–O"}, {"frequency_cm-1": 621, "symmetry": "A1", "area_percent_of_strongest": 100, "kinetic_energy_and_motion": "O 94%; stretches Sc–O"}, {"frequency_cm-1": 650, "symmetry": "A2", "area_percent_of_strongest": 4, "kinetic_energy_and_motion": "O 94%; stretches Sc–O"}, {"frequency_cm-1": 720, "symmetry": "B2", "area_percent_of_strongest": "<1", "kinetic_energy_and_motion": "O 94%; stretches Sc–O"}], "optical_modes_by_where_symmetry_allows_them": {"Raman": "12A2", "Raman and infrared": "13A1 + 12B1 + 14B2"}, "mean_electronic_permittivity": 3.98}, "ground_state": {"method": "r²SCAN", "program": "dft", "energy_above_hull_meV_per_atom": 33, "magnetic_order": "none"}, "notes_on_the_results": {"notes": ["In the vibration at 621 cm⁻¹, with the largest move of an atom taken as 0.1 Å, the first-order changes of length include −0.09 to +0.11 Å for Sc–O (1.97 to 2.26 Å long, and changing most at 1.99) and −0.05 to +0.01 Å for Ba–O (2.68 to 3.09 Å long, and changing most at 2.69).", "For the three strongest lines, the sites with at least 15% of the kinetic energy are: O3 (92%) in the A1 line at 621 cm⁻¹; Ba (61%), Sc2 (17%) and O3 (15%) in the A1 line at 119 cm⁻¹; O3 (44%), Sc2 (31%) and O2 (25%) in the A2 line at 499 cm⁻¹. An element's sites are numbered in the structure's order.", "Polar modes are given at their transverse frequencies, with only the Raman area that is scattered within about 15 cm⁻¹ of those. Their longitudinal and oblique waves scatter at other frequencies, up to 734 cm⁻¹, and are left out of the lines, the total and the shares.", "The remaining notes are on the crystal's structure and ground state.", "Another structure of this formula, one from the Materials Project in space group Pbam, lies 15 meV per atom below the crystal."]}, "run_times": {"this_property": ["r²SCAN DFPT Γ-point phonons, permittivity and Born charges with their ground state (18 atoms, 32 k-points, further k-points of its own for the field's response): 61 s on 16 vCPUs (Intel Xeon).", "r²SCAN DFPT Raman tensors and χ⁽²⁾ with their ground state (18 atoms, 9 k-points, 4×4×4 k-mesh for the density and further k-points of its own for the field's response): 87 s on 16 vCPUs (Intel Xeon).", "Together these used 39 vCPU-minutes."]}}